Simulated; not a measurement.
{"formula": "RbTcF8", "space_group": "P4/nmm", "property": "lattice thermal conductivity", "of": {"temperature_K": 600}, "method": {"name": "the phonons' Boltzmann equation by relaxation times, with three-phonon and isotope scattering, and wave-like tunnelling between branches, on forces from r²SCAN", "program": "The DFT code and phono3py 4.13, with our own scripts for the force constants", "known_error": "In our tests near 300 K, some in PBEsol, crystals that were too anharmonic for this method or had imaginary modes came out at 0.3 to 4 times the measured value."}, "notes": ["The crystal is taken as perfectly ordered, and any mixing of its elements on one kind of site, as in a solid solution, would usually lower the conductivity, and greatly if their masses differ widely.", "An element's sites are numbered in the order in which the structure lists them.", "Tc is taken as one isotope, and the defects that radioactive decay leaves in a real crystal, which lower its conductivity, are left out.", "Wavevectors q are in the reciprocal axes of the conventional cell.", "The remaining notes are on the crystal's structure and ground state.", "The gap of a halide in r²SCAN is typically 25 to 35% too narrow, by our tests."], "caution": "Some of these results are doubtful; see the notes after them.", "values": {"conductivity_W_per_m_K": null}, "structure": {"origin_choice": 2, "cell": {"a": 7.518, "c": 4.995}, "sites": [["Rb", "2a", 0.75, 0.25, 0], ["Tc", "2c", 0.25, 0.25, 0.3874], ["F", "8i", 0.25, 0.0372, 0.5879], ["F", "8j", 0.1003, 0.1003, 0.1782]], "relaxed_in": "r²SCAN", "starting_structure": "a guess, made by putting other elements into another crystal's structure, and relaxing or resizing it with learned potentials"}, "ground_state": {"method": "r²SCAN", "program": "dft", "energy_above_hull_meV_per_atom": 0, "magnetic_order": "none"}, "notes_on_the_results": {"notes": ["The conductivity isn't settled, since the fitted force constants give imaginary phonons, among them one of 4i cm⁻¹ at q = (1/5, 0, 0) (in the Brillouin zone of P4/nmm), moving the atoms mostly perpendicular to c, with 53% of its kinetic energy on F (32% on F1 and 21% on F2), 28% on Tc and 19% on Rb, which may be the fit's error or a real instability.", "With the imaginary modes simply left out, phono3py gives 0.64 W/(m K) at 600 K, as a mean over directions, with principal values from 0.63 to 0.64. That is by relaxation times and tunnelling, and without four-phonon scattering. It may be far off, and counts as no value. In our test in DFT, five real crystals with modes of up to 110i cm⁻¹ came out at 0.3 to 1.9 times their measured conductivities.", "In its harmonic spectrum, by frozen waves, a mode at Γ or on the zone's boundary is too soft, beside the calculation's noise, to be sure of its frequency or that it's real."]}, "run_times": {"this_property": ["Drawing of randomly displaced supercells: 2 s on 4 vCPUs (Intel Xeon).", "r²SCAN single point, 68 runs: from 9 s (60 atoms, 8 k-points) to 1.7 min (100 atoms, 12 k-points) on 16 vCPUs, summing to 32 min.", "r²SCAN DFPT permittivity and Born charges with their ground state (20 atoms, 72 k-points, further k-points of its own for the field's response): 28 s on 16 vCPUs (Intel Xeon).", "phono3py, harmonic phonons, after a fit of force constants to given forces (20 atoms, 441 q-points): 48 s on 16 vCPUs (AMD EPYC).", "phono3py, phonon Boltzmann transport by relaxation times with three-phonon scattering, after a fit of force constants to given forces (20 atoms, 441 q-points): 1.9 min on 16 vCPUs (AMD EPYC).", "Together these used 9.3 vCPU-hours."]}}